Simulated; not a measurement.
{"material": "Rh(111) on La₂O₃(0001) (A-type sesquioxide structure)", "family": "metal films on oxides and halides", "design": {"metal": "Rh(111)", "substrate": "La2O3(0001)"}, "interface": "Rh(111) on La₂O₃(0001) (A-type sesquioxide structure)", "metal_structure": "fcc", "model": "A clean film on a clean face, at 0 K. It is strained to a common cell with at least six of its atoms to a layer, and never to a smaller one or a multiple of that, even where the two lattices match, so it usually meets the face at many different sites. The work of adhesion is the work to part them, or twice the metal's surface energy if that is less. The contact angle follows from it by the Young–Dupré equation.", "method": "r²SCAN+rVV10 with PAW at 450 eV, in the DFT code. The learned potential PET-MAD searched for the face's reconstruction and the film's placing, and DFT relaxed the lowest that it found, with the ceramic's lower half held and the film's outer layers rigid. There is no dipole correction. Each material's crystal and surface energy, and an insulator's band edges, were calculated once beforehand, and aren't among this design's timed runs.", "check_against_measurements": {"summary": "The work of adhesion was compared with published wetting, mostly read at second hand (Harding 1970, Ogino 1973, Li 1992, Gladkikh 2015, and others). Nearly all is of liquid drops, whose works were divided by 0.78, the median ratio of the liquids' measured tensions to the calculated surface energies. On 46 pairs, changes were 0.73 J/m² off, against 0.84 for predicting none, but changes of substrate alone were no better than predicting none, and Fe, Co and Ni on silica came out about 1 J/m² too low. So the least change is supported only for a change of metal. A single contact angle, fitted to all pairs, does better, at 0.60. Pairs that reacted in the laboratory were left out, though some are allowed here, such as Ti on MgO. The angle was not scored, and the height and the barrier are unchecked. Three pairs that were found later, on Y₂O₃ and BaTiO₃, were missed by 0.4 to 0.6 J/m², and leave those figures nearly as they are. Only 16 of the listed crystals were compared, so the rest are unchecked, as are films of Sb, Bi and compounds.", "properties": {"work of adhesion": {"bar": "missed, with an error in a change of 0.73 J/m² where at most 0.45 was allowed, and 73% of signs right where 80% were needed", "least_change_taken_as_resolved": "0.8 J/m²"}}, "failed": {"a work of adhesion's change between two substrates": "an error in a change of 0.68 J/m², against a bar of 0.45 and 0.60 for predicting no change"}}, "work_of_adhesion_J_per_m2": 1.36, "work_to_part_J_per_m2": 1.36, "work_to_part_before_sides_relax_J_per_m2": 1.81, "work_to_part_by_PET_MAD_J_per_m2": 1.07, "given_back_as_sides_relax_J_per_m2": {"film": 0.2, "ceramic": 0.25}, "contact_angle_degrees": 119, "metal_surface_energy_J_per_m2": 2.67, "ceramic_surface_energy_mean_of_both_faces_J_per_m2": 0.98, "first_layer_above_highest_ceramic_atom_angstrom": 2.19, "first_layer_to_nearest_ceramic_atom": {"Rh–O": {"least_angstrom": 2.1, "mean_angstrom": 2.91, "film_atoms": 9, "film_atoms_near_the_least": 3, "near_means_within_angstrom": 0.35}, "Rh–La": {"least_angstrom": 3.13, "mean_angstrom": 3.33, "film_atoms": 9, "film_atoms_near_the_least": 6, "near_means_within_angstrom": 0.35}}, "in_the_top_angstrom_of_a_cell_of_the_bare_face": "1 O and 1 La", "area_angstrom2": 53.5, "film_principal_strains": [-0.0222, -0.0222], "angle_as_laid_between_film_shortest_in_plane_bond_and_face_shortest_repeat_degrees": 0.0, "k_mesh": [4, 4, 1], "electron_barrier_with_HSE06_edges_eV": 2.84, "ceramic_HSE06_gap_on_its_mesh_eV": 5.29, "barrier_range_over_the_middle_atoms_eV": 0.37, "barrier_definition": "The bulk's HSE06 conduction edge, lined up on the electrostatic potential at the slab's middle atoms, less the slab's r²SCAN+rVV10 Fermi level. The range is the span of those atoms' line-ups. That span is between single sites of a thin, relaxed slab, and isn't the mean's error. In 173 test designs the innermost atoms alone moved the mean by at most about 0.25 eV.", "bulk_HSE06_and_r2SCAN_edges_seconds_on_16_CPUs": 53, "structure_relaxed_by_PET_MAD": {"cell_angstrom": [[7.857, 0.0, 0.0], [-3.929, 6.805, 0.0], [0.0, 0.0, 30.335]], "elements": ["O", "O", "O", "O", "La", "La", "La", "La", "O", "O", "O", "O", "La", "La", "La", "La", "O", "O", "O", "O", "O", "O", "O", "O", "La", "La", "La", "La", "O", "O", "O", "O", "La", "La", "La", "La", "O", "O", "O", "O", "Rh", "Rh", "Rh", "Rh", "Rh", "Rh", "Rh", "Rh", "Rh", "Rh", "Rh", "Rh", "Rh", "Rh", "Rh", "Rh", "Rh", "Rh", "Rh", "Rh", "Rh", "Rh", "Rh", "Rh", "Rh", "Rh", "Rh", "Rh", "Rh", "Rh", "Rh", "Rh", "Rh", "Rh", "Rh", "Rh"], "positions_angstrom": [[0.006, 2.272, 5.5], [-1.959, 5.675, 5.5], [3.934, 2.272, 5.5], [1.97, 5.675, 5.5], [1.982, 1.147, 6.103], [0.018, 4.549, 6.103], [5.91, 1.147, 6.103], [3.946, 4.549, 6.103], [3.91, 6.79, 7.606], [5.874, 3.388, 7.606], [-0.019, 6.79, 7.606], [1.945, 3.388, 7.606], [0.004, 2.271, 9.084], [-1.96, 5.673, 9.084], [3.933, 2.271, 9.084], [1.968, 5.673, 9.084], [1.964, 1.134, 9.743], [-0.0, 4.536, 9.743], [5.893, 1.134, 9.743], [3.929, 4.536, 9.743], [0.022, 2.261, 11.572], [-1.96, 5.693, 11.574], [3.909, 2.257, 11.57], [1.966, 5.672, 11.417], [1.964, 1.136, 12.301], [0.043, 4.562, 12.183], [5.893, 1.091, 12.185], [3.888, 4.561, 12.183], [7.648, -0.117, 13.631], [5.894, 3.396, 13.981], [4.142, -0.113, 13.632], [1.974, 3.649, 13.63], [-0.036, 2.288, 15.355], [-1.962, 5.638, 15.351], [3.961, 2.288, 15.347], [1.967, 5.671, 15.102], [1.962, 1.137, 15.104], [0.052, 4.568, 16.003], [5.892, 1.077, 16.008], [3.885, 4.567, 16.004], [-0.602, 11.7, 17.996], [1.977, 7.232, 17.995], [4.556, 11.7, 17.993], [0.674, 9.458, 18.352], [7.208, 7.192, 18.29], [1.978, 11.718, 18.355], [5.908, 9.444, 18.29], [4.607, 7.192, 18.29], [3.282, 9.458, 18.353], [0.645, 12.48, 20.464], [3.275, 7.926, 20.463], [-1.952, 12.48, 20.193], [1.977, 10.212, 20.526], [0.68, 7.926, 20.464], [3.308, 12.48, 20.466], [-0.652, 10.233, 20.463], [5.906, 7.944, 20.465], [4.607, 10.232, 20.463], [5.906, 6.433, 22.648], [4.596, 8.701, 22.648], [3.287, 6.433, 22.648], [3.287, 10.97, 22.648], [1.977, 8.701, 22.648], [0.668, 6.433, 22.648], [0.668, 10.97, 22.648], [-0.642, 8.701, 22.648], [-1.952, 10.97, 22.648], [-0.642, 11.726, 24.835], [1.977, 7.189, 24.835], [4.596, 11.726, 24.835], [0.668, 9.458, 24.835], [7.215, 7.189, 24.835], [1.977, 11.726, 24.835], [5.906, 9.458, 24.835], [4.596, 7.189, 24.835], [3.287, 9.458, 24.835]]}, "structure_relaxed_by_DFT": {"cell_angstrom": [[7.857, 0.0, 0.0], [-3.929, 6.805, 0.0], [0.0, 0.0, 30.335]], "elements": ["O", "O", "O", "O", "La", "La", "La", "La", "O", "O", "O", "O", "La", "La", "La", "La", "O", "O", "O", "O", "O", "O", "O", "O", "La", "La", "La", "La", "O", "O", "O", "O", "La", "La", "La", "La", "O", "O", "O", "O", "Rh", "Rh", "Rh", "Rh", "Rh", "Rh", "Rh", "Rh", "Rh", "Rh", "Rh", "Rh", "Rh", "Rh", "Rh", "Rh", "Rh", "Rh", "Rh", "Rh", "Rh", "Rh", "Rh", "Rh", "Rh", "Rh", "Rh", "Rh", "Rh", "Rh", "Rh", "Rh", "Rh", "Rh", "Rh", "Rh"], "positions_angstrom": [[0.006, 2.272, 5.5], [-1.959, 5.675, 5.5], [3.934, 2.272, 5.5], [1.97, 5.675, 5.5], [1.982, 1.147, 6.103], [0.018, 4.549, 6.103], [5.91, 1.147, 6.103], [3.946, 4.549, 6.103], [3.91, 6.79, 7.606], [5.874, 3.388, 7.606], [-0.019, 6.79, 7.606], [1.945, 3.388, 7.606], [0.004, 2.271, 9.084], [-1.96, 5.673, 9.084], [3.933, 2.271, 9.084], [1.968, 5.673, 9.084], [1.964, 1.134, 9.743], [0.0, 4.536, 9.743], [5.893, 1.134, 9.743], [3.929, 4.536, 9.743], [0.018, 2.26, 11.595], [-1.962, 5.689, 11.597], [3.916, 2.261, 11.598], [1.967, 5.672, 11.446], [1.966, 1.135, 12.304], [0.036, 4.556, 12.174], [5.896, 1.096, 12.173], [3.897, 4.557, 12.173], [7.667, -0.11, 13.657], [5.9, 3.402, 13.926], [4.128, -0.114, 13.663], [1.964, 3.629, 13.66], [-0.013, 2.282, 15.26], [-1.956, 5.649, 15.26], [3.957, 2.28, 15.26], [1.97, 5.671, 15.08], [1.97, 1.136, 15.0], [0.047, 4.562, 15.971], [5.901, 1.088, 15.968], [3.895, 4.56, 15.962], [-0.597, 11.698, 17.955], [1.976, 7.24, 17.963], [4.55, 11.699, 17.965], [0.669, 9.459, 18.299], [7.205, 7.194, 18.228], [1.976, 11.722, 18.299], [5.904, 9.45, 18.23], [4.6, 7.192, 18.23], [3.283, 9.458, 18.302], [0.653, 12.479, 20.415], [3.275, 7.934, 20.416], [-1.951, 12.48, 20.203], [1.975, 10.214, 20.48], [0.674, 7.935, 20.413], [3.298, 12.48, 20.413], [-0.649, 10.226, 20.415], [5.903, 7.946, 20.413], [4.6, 10.228, 20.417], [5.904, 6.433, 22.602], [4.594, 8.701, 22.602], [3.285, 6.433, 22.602], [3.285, 10.97, 22.602], [1.975, 8.701, 22.602], [0.666, 6.433, 22.602], [0.666, 10.97, 22.602], [-0.644, 8.701, 22.602], [-1.953, 10.97, 22.602], [-0.644, 11.726, 24.789], [1.975, 7.189, 24.789], [4.594, 11.726, 24.789], [0.666, 9.458, 24.789], [7.213, 7.189, 24.789], [1.975, 11.726, 24.789], [5.904, 9.458, 24.789], [4.594, 7.189, 24.789], [3.285, 9.458, 24.789]]}, "run_times": ["search of a film's placings with PET-MAD (76 atoms): 41 s on 16 vCPUs (AMD EPYC).", "r²SCAN+rVV10 relaxation of a slab, 5 runs (36 to 76 atoms): 23 to 428 s each on 16 vCPUs (AMD EPYC, Intel Xeon).", "r²SCAN+rVV10 levels of a slab (76 atoms): 71 s on 16 vCPUs (AMD EPYC)."]}